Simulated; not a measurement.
{"formula": "Al4As2O9", "space_group": "Pbam", "property": "large polarons", "method": {"name": "r²SCAN, by Fröhlich's model and Feynman's solution of it, from the band masses, the Born charges and the vibrations at Γ", "program": "dft", "known_error": "In our tests on six simple semiconductors and halides, the electrons' coupling lay within 20% of the value that follows from measurements in five (listed by Devreese, arXiv:cond-mat/0004497) and was half of it in CuCl (whose measured phonon we took from memory), and holes, edges of d or f bands and compounds of Pb, Bi or Po weren't tested."}, "notes": ["Spin–orbit coupling is left out. Where an edge is made of the levels of As, other than s levels, it can change that carrier's mass severalfold, and the other values change with the mass.", "Masses are in electron masses, at the polar phonons' energy from each band edge, and α is the Fröhlich coupling. The model leaves out short-range forces, which can trap a carrier whatever its α.", "Here k is in the reciprocal vectors of the cell that is given.", "The remaining notes are on the crystal's structure and ground state.", "The gap in r²SCAN is typically 20 to 30% too narrow, by our tests."], "structure": {"cell": {"a": 7.679, "b": 7.884, "c": 5.58}, "sites": [["Al", "4e", 0, 0, 0.2423], ["Al", "4g", 0.1519, 0.3413, 0], ["As", "4h", 0.1951, 0.6901, 0.5], ["O", "2c", 0, 0.5, 0], ["O", "4g", 0.1286, 0.9046, 0], ["O", "4h", 0.1385, 0.9143, 0.5], ["O", "8i", 0.1438, 0.2037, 0.2607]], "relaxed_in": "r²SCAN", "starting_structure": "a guess, made by putting other elements into another crystal's structure, and relaxing or resizing it with learned potentials"}, "values": {"electron_frohlich_coupling": 2.13, "electron_polaron_binding_meV": 189, "electron_polaron_mass_m_e": 1.2, "hole_frohlich_coupling": 5.14, "hole_polaron_binding_meV": null, "hole_polaron_mass_m_e": null, "mean_longitudinal_polar_phonon_meV": 86}, "ground_state": {"method": "r²SCAN", "program": "dft", "energy_above_hull_meV_per_atom": 0, "magnetic_order": "none"}, "notes_on_the_results": {"notes": ["ε∞ is 3.36 and ε₀ is 8.62, and 1/ε∞ − 1/ε₀, as a mean over directions, is 0.181. The longitudinal polar modes that screen most lie between 54 and 126 meV.", "Electrons, at the zone-boundary point k = (0, 0, 0.5): the conductivity mass is 0.80, and α uses ⟨√m⟩² = 0.84. Summed over the polar modes, α is 2.13, and with a mean phonon of 86 meV the length √(ħ/2mω) is 7.3 Å. The polaron is bound by 189 meV, and its mass is 1.2.", "Holes, at a point near k = (0.07, 0.15, 0.01): the conductivity mass is 4.2, and α uses ⟨√m⟩² = 4.9. Summed over the polar modes, α is 5.14, and with a mean phonon of 86 meV the length √(ħ/2mω) is 3.0 Å. The polaron is bound by 479 meV, and its mass is 26. With the band's anisotropy, the coupling is taken to add to the polaron's mass as α = 5.82 would in a round band. By direction and band, the masses run from about 2.4 to 8.9 or more, so one mass stands for them only roughly. The polaron's binding and mass count as no value, and α is rough, since the length is too short for a model that treats the crystal as a continuum."]}, "run_times": {"this_property": ["r²SCAN DFPT Γ-point phonons, permittivity and Born charges with their ground state (30 atoms, 24 k-points, further k-points of its own for the field's response): 57 s on 16 vCPUs (AMD EPYC).", "r²SCAN single point with band energies, 2 runs (30 atoms, 24 k-points): 10 s (bands at 56 k-points) and 25 s (bands at 393 k-points) on 16 vCPUs (AMD EPYC).", "r²SCAN single point with band energies (30 atoms, 24 k-points, bands at 1 k-point): 10 s on 4 vCPUs (AMD EPYC).", "Together these used 25 vCPU-minutes."]}}